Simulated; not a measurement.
{"formula": "Ra2Fe(HP2O7)(P2O7)", "space_group": "P1", "property": "band gap", "method": {"name": "HSE06, without phonons or spin–orbit coupling, but for the values that name the coupling", "program": "dft", "known_error": "In our tests on 44 magnetic insulators of 3d metals, HSE06 missed the measured gap, mostly an edge of absorption, by 0.7 eV on average, and was usually too wide."}, "notes": ["Whether the gap is direct is judged in the zone of the magnetic cell, which is twice as large as the crystal's primitive cell and folds its bands.", "Excitations within a partly filled d shell can absorb light far below this gap.", "That is with the moments along c, and is only an estimate, since a magnet's band edges may be other states in the two methods.", "The remaining notes are on the crystal's structure and ground state.", "Nearly all the compounds of Ra from which the hull is built are copies of like elements' compounds, so a missing competing phase is likelier than usual.", "r²SCAN+U can choose the wrong magnetic order, or give one to a crystal that really has none."], "caution": "The crystal's structure or ground state is in some doubt; see the notes after the results.", "values": {"band_gap_eV": 4.07, "gap_type": "direct", "least_direct_gap_eV": 4.07, "band_gap_with_spin_orbit_eV": 4.05, "sizes_of_the_largest_moments_within_atomic_spheres_μB": {"Fe": 4.11}}, "structure": {"cell": {"a": 4.885, "b": 7.776, "c": 8.738, "alpha": 108.3, "beta": 97.16, "gamma": 105.78}, "sites": [["Ra", "1a", 0, 0, 0], ["Ra", "1a", 0.3131, 0.9452, 0.4819], ["Fe", "1a", 0.1514, 0.468, 0.7342], ["H", "1a", 0.1849, 0.4903, 0.2272], ["P", "1a", 0.5346, 0.6346, 0.1083], ["P", "1a", 0.6055, 0.2876, 0.8768], ["P", "1a", 0.7025, 0.648, 0.5965], ["P", "1a", 0.7794, 0.2984, 0.3613], ["O", "1a", 0.3158, 0.6173, 0.2225], ["O", "1a", 0.383, 0.5991, 0.606], ["O", "1a", 0.4108, 0.6696, 0.9561], ["O", "1a", 0.4138, 0.3103, 0.7374], ["O", "1a", 0.4894, 0.143, 0.2716], ["O", "1a", 0.4959, 0.0868, 0.8773], ["O", "1a", 0.5688, 0.4261, 0.049], ["O", "1a", 0.7302, 0.506, 0.4256], ["O", "1a", 0.8118, 0.8484, 0.594], ["O", "1a", 0.818, 0.7887, 0.2054], ["O", "1a", 0.8953, 0.6286, 0.7381], ["O", "1a", 0.898, 0.2671, 0.5193], ["O", "1a", 0.9267, 0.3429, 0.8726], ["O", "1a", 0.9934, 0.3203, 0.2521]], "relaxed_in": "r²SCAN+U (U = 2.5 eV on Fe)", "starting_structure": "a guess, made by putting other elements into another crystal's structure, with its cell estimated from like compounds, by learned potentials and a fit to DFT's volumes"}, "ground_state": {"method": "r²SCAN+U", "program": "dft", "energy_above_hull_meV_per_atom": 0, "band_gap_eV": 2.95, "band_gap_with_spin_orbit_eV": 2.93, "magnetic_order": "antiferromagnetic"}, "notes_on_the_results": {"notes": ["The gap with spin–orbit coupling is HSE06's, less the 0.02 eV that the coupling takes from the gap in r²SCAN+U on this structure.", "The remaining notes are on the crystal's structure and ground state.", "The crystal's relaxation moved far from the starting structure."]}, "run_times": {"this_property": ["HSE06 single point with band energies (44 atoms, 8 k-points, bands at 2 k-points, spin-polarised): 88 s on 32 vCPUs (Intel Xeon)."]}}